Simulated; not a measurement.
{"material": "amorphous SiO₂/largely crystalline HfO₂ with an oxide layer of 75% Dy and 25% B", "family": "dipole layers between amorphous silica and largely crystalline hafnia", "design": {"dopant": "Dy", "codopant": "B", "share": 25}, "added_cations_1e14_per_cm2": {"B": 1.81, "Dy": 5.44}, "method": "Learned potentials made this structure. NEP89 quenched the two films, and PET-MAD relaxed them, and then, with every mass set to 25 u, melted the middle of the stack at 5000 K, held it at 3200 K for 4.5 ps, cooled it to 1400 K in 9 ps and then to 100 K, and relaxed it. r²SCAN in our DFT code at 500 eV (PAW, Γ point, dipole correction) then relaxed it for up to 12 steps, towards 0.12 eV/Å. Atoms tagged 0 stayed where the potentials put them, and those tagged 2 moved as one body. The undoped stacks' and crystalline oxides' values were calculated beforehand in our DFT code, with the same PAW files. A threshold shift is the vacuum step of a blank, which is the same stack with a layer of HfO₂, less this stack's. The learned potential is poor for open 4f shells, so it melted Y in place of Dy, and only the DFT relaxation tells the two apart. There Dy is trivalent, with its 4f electrons held in the core, so their levels are left out of the gap.", "check_against_measurements": "This method missed its check: for six elements, differences between mean shifts were 0.32 V off, where 0.25 was allowed and predicting no change gives 0.44. That supports a large change's direction, and not its size. The other quantities are unchecked. No measured shift was compared for B. Measured with Dy alone, in other stacks: about −0.25 V from a 1 nm cap, of which an unknown share reached the interface (Van Elshocht et al., Journal of Vacuum Science and Technology B 27, 209, 2009).", "limits": "There is no silicon channel, gate metal or fixed charge, and the layer was put at the interface by hand. The potentials have no explicit long-range electrostatics. PET-MAD's energies favour large dipoles more than r²SCAN's do, so it probably exaggerates differences between layers. The slab's free faces can set its gap. The melt's height is fixed by an assumed volume for each oxide, which the added thickness mostly repeats.", "note": "This is one small glass. Its step scatters from glass to glass by 0.6 to 1.2 V, depending on the layer, so only the mean of many is a prediction. A state's shares are as our DFT code divides it among the atoms, and another division would give other shares.", "caution": "Some of these results are doubtful; see the notes after them.", "zero_of_the_shifts": "The blank only adds HfO₂ to HfO₂, which should shift nothing, yet its vacuum step lies 0.26 ± 0.05 V from that of the stack with no layer, for an unknown cause. So the zero of these shifts is unsure by about that much, and those from the blank were mostly more negative than the measured ones. This layer's mean shift is negative from the blank and positive from the stack with no layer, so the calculation doesn't show which way it moves a threshold.", "threshold_shift_of_all_cells_V": {"mean": -0.259, "standard_error": 0.069, "cells": 128, "mean_from_the_stack_with_no_layer": 0.006}, "r2SCAN": {"vacuum_step_hafnia_less_silica_eV": -1.549, "slab_gap_eV": 4.12, "highest_filled_state_shares": {"Si": 0.02, "O": 0.93, "Hf": 0.02, "B": 0.0, "Dy": 0.02}, "lowest_empty_state_shares": {"Si": 0.0, "O": 0.39, "Hf": 0.61, "B": 0.0, "Dy": 0.0}, "threshold_shift_V": -0.229, "largest_force_left_eV_per_angstrom": 0.106, "dopants": {"B": {"effective_coordination_number": 2.95, "oxygen_bond_angstrom": 1.375, "share_of_its_oxygens_on_Si": 0.0, "share_of_its_oxygens_on_Hf": 0.83}, "Dy": {"effective_coordination_number": 5.34, "oxygen_bond_angstrom": 2.283, "share_of_its_oxygens_on_Si": 0.35, "share_of_its_oxygens_on_Hf": 0.73}}, "Si_O_Si_bridges": 43, "oxygens_on_one_Si": 10, "O_O_bonds": 0}, "structure_from_the_learned_potentials": {"cell_angstrom": [10.5, 10.5, 29.0], "elements": "Si O O Si O O O O O O O O O O Si O O O O Si O Si O Si O O O Si O O Si O Si Si O O O O O Si O O Si Si Si Si Si O O O O O O Si Si O O O Si Si Si Si O O O O O O Si Si O O O O O Hf O O Hf Hf O O O Hf Hf O Hf O Hf O O Hf O O O O O O O O O O Hf Hf O Hf O Hf Hf Hf O O Hf O O O O O O O O Hf O O O O O O Hf O O Hf O Hf Hf O Hf O Hf Hf Hf O O O O B O O O O O O O B O O O Dy Dy Dy Dy Dy O Dy", "tags": "01100000110010110111111101010010011001101110101111100110110000110000011012222112121222122211122222122121112111112111221112112121122211112221212211111111111111111111", "positions_angstrom": [[5.218, 5.362, 7.9], [0.729, 4.516, 9.347], [8.704, 3.496, 9.292], [4.324, 3.213, 6.011], [1.137, 1.319, 5.826], [6.629, 0.207, 6.029], [0.399, 10.289, 7.981], [4.559, 6.758, 7.341], [3.307, 3.506, 9.779], [2.551, 1.265, 12.515], [2.836, 3.386, 5.369], [2.194, 7.564, 6.556], [0.838, 8.405, 10.053], [7.838, 1.337, 8.146], [1.783, 3.286, 9.287], [9.236, 6.095, 9.751], [4.456, 1.588, 6.139], [9.201, 9.32, 9.916], [4.72, 6.605, 12.015], [4.183, 5.987, 13.415], [5.177, 5.291, 9.496], [4.464, 9.726, 9.348], [3.742, 0.18, 10.442], [6.236, 2.247, 12.061], [0.028, 6.51, 5.408], [1.744, 3.666, 12.89], [10.154, 7.907, 7.562], [10.132, 8.692, 11.172], [5.563, 3.87, 5.135], [4.366, 4.037, 7.433], [1.354, 2.269, 12.11], [4.326, 9.26, 6.188], [7.028, 4.199, 5.836], [9.667, 4.779, 8.977], [4.456, 7.012, 14.67], [3.38, 8.829, 8.553], [7.637, 2.713, 6.045], [5.336, 8.632, 10.143], [5.261, 0.985, 12.401], [1.472, 2.885, 6.105], [4.544, 4.512, 13.931], [7.015, 6.812, 10.743], [5.824, 7.677, 11.38], [0.607, 7.782, 6.238], [4.893, 3.747, 9.948], [0.201, 0.11, 6.359], [1.632, 4.894, 13.971], [8.428, 4.943, 11.952], [10.385, 1.832, 12.686], [2.242, 4.998, 15.501], [3.643, 9.512, 12.972], [1.792, 2.91, 7.697], [9.182, 0.542, 6.048], [8.469, 6.306, 11.152], [7.517, 2.379, 9.355], [9.522, 5.233, 7.458], [5.995, 2.894, 9.076], [1.222, 2.314, 10.483], [10.381, 8.952, 8.794], [7.81, 1.194, 6.544], [5.103, 0.162, 6.581], [3.623, 8.076, 7.127], [7.411, 1.88, 10.937], [2.447, 6.189, 13.283], [5.194, 0.178, 8.188], [0.514, 9.245, 5.524], [6.644, 5.122, 7.132], [0.252, 3.848, 5.632], [9.777, 5.136, 5.87], [3.802, 0.332, 12.061], [5.284, 3.424, 11.467], [8.309, 4.967, 5.149], [3.44, 1.687, 19.423], [5.454, 8.54, 22.041], [5.455, 5.821, 21.856], [1.958, 7.075, 23.438], [1.956, 5.822, 21.856], [8.578, 2.428, 18.993], [8.943, 6.196, 19.782], [5.452, 1.82, 23.43], [8.874, 7.77, 16.875], [3.702, 0.527, 23.794], [3.721, 9.813, 20.242], [7.203, 9.658, 22.327], [0.204, 4.413, 22.344], [1.952, 3.295, 22.048], [7.319, 8.996, 18.061], [7.201, 2.967, 23.864], [8.951, 1.82, 23.432], [8.954, 3.298, 22.051], [1.795, 4.196, 18.263], [3.847, 3.428, 18.439], [5.768, 2.465, 19.139], [7.203, 8.222, 23.86], [1.948, 0.571, 21.843], [8.958, 5.826, 21.862], [8.951, 0.573, 21.843], [1.956, 8.542, 22.04], [0.013, 5.021, 14.172], [0.202, 2.966, 23.865], [5.452, 0.569, 21.842], [8.927, 5.01, 18.129], [3.704, 4.41, 22.336], [1.982, 0.312, 19.734], [0.259, 6.968, 18.979], [3.042, 6.797, 16.215], [3.706, 8.223, 23.859], [1.939, 5.781, 19.598], [7.094, 3.803, 18.409], [10.416, 3.423, 18.614], [7.198, 10.257, 19.996], [9.119, 1.917, 14.99], [5.455, 7.074, 23.439], [6.379, 8.582, 12.539], [5.36, 4.309, 17.378], [2.034, 10.224, 17.837], [7.201, 0.525, 23.799], [3.707, 5.778, 23.811], [5.424, 10.098, 17.988], [7.963, 9.861, 14.381], [0.127, 4.679, 20.222], [3.705, 9.658, 22.323], [7.399, 4.755, 20.149], [3.034, 6.684, 18.157], [7.205, 5.779, 23.817], [3.309, 8.954, 15.798], [8.955, 8.544, 22.049], [0.477, 1.724, 19.452], [9.134, 0.648, 19.738], [5.454, 3.294, 22.045], [0.212, 5.779, 23.82], [1.951, 1.82, 23.431], [3.674, 2.22, 16.773], [5.267, 0.629, 19.781], [9.601, 0.174, 14.0], [0.449, 9.907, 15.206], [0.206, 9.66, 22.325], [0.199, 0.525, 23.8], [8.957, 7.077, 23.445], [3.868, 0.173, 16.749], [7.204, 4.412, 22.342], [0.185, 9.805, 20.169], [3.702, 2.968, 23.86], [0.209, 8.223, 23.858], [0.17, 9.519, 12.481], [8.865, 2.69, 16.071], [7.63, 7.594, 19.338], [9.386, 7.449, 11.885], [9.991, 3.306, 16.621], [7.581, 3.028, 16.439], [6.648, 8.051, 16.318], [8.004, 6.164, 15.399], [3.548, 4.579, 20.137], [7.797, 7.281, 16.092], [6.908, 2.712, 13.447], [8.958, 10.158, 17.984], [1.141, 7.376, 15.892], [1.869, 8.725, 13.949], [5.386, 2.989, 15.294], [10.005, 5.748, 16.202], [9.021, 3.522, 13.27], [0.296, 8.944, 17.298], [5.104, 0.668, 15.287], [5.791, 9.202, 14.395]]}, "structure_after_r2SCAN": {"cell_angstrom": [10.5, 10.5, 29.0], "elements": "Si O O Si O O O O O O O O O O Si O O O O Si O Si O Si O O O Si O O Si O Si Si O O O O O Si O O Si Si Si Si Si O O O O O O Si Si O O O Si Si Si Si O O O O O O Si Si O O O O O Hf O O Hf Hf O O O Hf Hf O Hf O Hf O O Hf O O O O O O O O O O Hf Hf O Hf O Hf Hf Hf O O Hf O O O O O O O O Hf O O O O O O Hf O O Hf O Hf Hf O Hf O Hf Hf Hf O O O O B O O O O O O O B O O O Dy Dy Dy Dy Dy O Dy", "tags": "01100000110010110111111101010010011001101110101111100110110000110000011012222112121222122211122222122121112111112111221112112121122211112221212211111111111111111111", "positions_angstrom": [[5.218, 5.362, 7.9], [0.782, 4.526, 9.345], [8.763, 3.495, 9.296], [4.324, 3.213, 6.011], [1.137, 1.319, 5.826], [6.629, 0.207, 6.029], [0.399, 10.289, 7.981], [4.559, 6.758, 7.341], [3.354, 3.509, 9.767], [2.52, 1.213, 12.543], [2.836, 3.386, 5.369], [2.194, 7.564, 6.556], [0.825, 8.441, 10.07], [7.838, 1.337, 8.146], [1.833, 3.296, 9.274], [9.338, 6.079, 9.79], [4.456, 1.588, 6.139], [9.177, 9.342, 9.88], [4.87, 6.688, 11.902], [4.284, 6.118, 13.288], [5.204, 5.302, 9.494], [4.431, 9.776, 9.328], [3.674, 0.263, 10.375], [6.296, 2.261, 12.016], [0.028, 6.51, 5.408], [1.875, 3.691, 12.869], [10.154, 7.907, 7.562], [10.093, 8.758, 11.154], [5.563, 3.87, 5.135], [4.366, 4.037, 7.433], [1.408, 2.319, 12.094], [4.326, 9.26, 6.188], [7.028, 4.199, 5.836], [9.72, 4.779, 8.971], [4.54, 7.183, 14.516], [3.38, 8.829, 8.553], [7.637, 2.713, 6.045], [5.354, 8.784, 10.164], [5.297, 1.004, 12.297], [1.472, 2.885, 6.105], [4.677, 4.666, 13.843], [7.098, 6.991, 10.526], [5.938, 7.79, 11.304], [0.607, 7.782, 6.238], [4.936, 3.758, 9.937], [0.201, 0.11, 6.359], [1.733, 5.027, 13.824], [8.239, 5.075, 11.948], [10.399, 1.983, 12.626], [2.285, 5.25, 15.363], [3.744, 9.523, 12.85], [1.792, 2.91, 7.697], [9.182, 0.542, 6.048], [8.463, 6.392, 11.099], [7.559, 2.395, 9.337], [9.522, 5.233, 7.458], [6.041, 2.919, 9.063], [1.294, 2.318, 10.473], [10.381, 8.952, 8.794], [7.81, 1.194, 6.544], [5.103, 0.162, 6.581], [3.623, 8.076, 7.127], [7.466, 1.883, 10.908], [2.579, 6.245, 13.07], [5.194, 0.178, 8.188], [0.514, 9.245, 5.524], [6.644, 5.122, 7.132], [0.252, 3.848, 5.632], [9.777, 5.136, 5.87], [3.823, 0.374, 11.986], [5.333, 3.438, 11.453], [8.309, 4.967, 5.149], [3.589, 2.155, 19.332], [5.608, 9.033, 21.829], [5.609, 6.314, 21.645], [2.111, 7.569, 23.227], [2.11, 6.315, 21.645], [8.719, 2.861, 18.78], [9.098, 6.634, 19.568], [5.606, 2.313, 23.218], [8.997, 8.156, 16.662], [3.856, 1.02, 23.583], [3.869, 10.262, 20.031], [7.357, 10.151, 22.115], [0.358, 4.906, 22.133], [2.105, 3.788, 21.836], [7.469, 9.397, 17.836], [7.355, 3.46, 23.652], [9.105, 2.313, 23.221], [9.108, 3.792, 21.84], [1.95, 4.603, 18.075], [3.99, 3.826, 18.256], [5.924, 2.896, 18.946], [7.357, 8.715, 23.649], [2.101, 1.065, 21.632], [9.112, 6.32, 21.651], [9.105, 1.066, 21.632], [2.11, 9.035, 21.829], [0.106, 5.204, 13.94], [0.356, 3.46, 23.654], [5.606, 1.062, 21.631], [9.088, 5.438, 17.911], [3.858, 4.903, 22.125], [2.13, 0.769, 19.528], [0.411, 7.424, 18.781], [3.142, 7.068, 16.029], [3.859, 8.717, 23.648], [2.099, 6.198, 19.407], [7.229, 4.243, 18.213], [10.563, 3.857, 18.407], [7.352, 10.703, 19.794], [9.212, 2.116, 14.971], [5.609, 7.567, 23.228], [6.556, 8.623, 12.489], [5.483, 4.706, 17.182], [2.166, 10.622, 17.653], [7.355, 1.019, 23.588], [3.861, 6.272, 23.6], [5.582, 10.502, 17.783], [7.962, 10.099, 14.362], [0.276, 5.129, 20.01], [3.859, 10.152, 22.111], [7.548, 5.219, 19.934], [3.154, 7.103, 17.967], [7.359, 6.272, 23.605], [3.419, 9.19, 15.654], [9.109, 9.038, 21.837], [0.614, 2.161, 19.23], [9.277, 1.076, 19.514], [5.608, 3.787, 21.834], [0.366, 6.273, 23.608], [2.105, 2.313, 23.22], [3.874, 2.509, 16.666], [5.418, 1.059, 19.572], [9.604, 0.38, 13.945], [0.515, 10.188, 15.11], [0.36, 10.154, 22.113], [0.353, 1.018, 23.588], [9.111, 7.57, 23.233], [3.992, 0.457, 16.562], [7.358, 4.906, 22.13], [0.342, 10.254, 19.968], [3.856, 3.461, 23.649], [0.363, 8.716, 23.647], [0.102, 9.648, 12.433], [8.995, 3.016, 15.949], [7.803, 8.052, 19.156], [9.384, 7.504, 11.877], [10.124, 3.685, 16.418], [7.717, 3.434, 16.253], [6.73, 8.334, 16.19], [8.13, 6.547, 15.172], [3.709, 5.036, 19.932], [7.914, 7.644, 15.901], [6.998, 2.74, 13.381], [9.129, 10.54, 17.793], [1.237, 7.667, 15.67], [1.872, 9.008, 13.855], [5.544, 3.213, 15.186], [10.104, 6.091, 15.927], [9.059, 3.684, 13.189], [0.448, 9.244, 17.215], [5.142, 0.911, 15.058], [5.82, 9.359, 14.263]]}, "notes_on_the_results": {"known_limit": "Where our DFT code holds a lanthanide's 4f shell in the core, it uses pslibrary's PAW files with an added f projector. That projector was set by agreement with VASP, so a repeat in VASP isn't wholly independent. "}, "run_times": ["melt and quench of 2 cells with the learned potential PET-MAD, 64 runs (164 atoms): 3,274 to 5,510 s each on 4 vCPUs (AMD EPYC).", "r²SCAN relaxation in our DFT code, 128 runs (164 atoms): 138 to 979 s each on 16 vCPUs (AMD EPYC, Intel Xeon).", "HSE06 single point in our DFT code, 4 runs (164 atoms): 504 to 807 s each on 16 vCPUs (AMD EPYC)."]}